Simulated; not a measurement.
{"film": "amorphous In–Ga oxide (In:Ga = 1:2)", "defect": "one H in an oxygen vacancy", "method": "Plane-wave PAW DFT in VASP 6.6.1, with the potentials In_d, Ga_d_GW, Zn, O and H, at 450 eV, in a periodic amorphous cell of about 72 metal atoms, made self-consistent at the one k-point (¼, ¼, ¼). Each run begins with a rough one in PBEsol, which in a charged cell gives a BRMIX warning, as it starts from neutral atoms. Every run is a single point at a structure that r²SCAN relaxed in our DFT code, in a cell that a learned potential had quenched. A defect's structure is a minimum from a search about one site. It needn't be the lowest there, nor its charge the stable one. The cell has one defect for about 100 O, and a uniform background cancels any charge. Its O are matched to the perfect film's by the least movement, which also names any vacant site, and a distance from the defect is from the nearest of that site and its H. r²SCAN and LAK are meta-GGAs, and HSE06 is a screened hybrid. A shift is a core electron's binding energy, as XPS sees it, less its element's mean in the perfect cell. An initial-state shift has no hole, and is that of the depth of r²SCAN's 1s level, for the metals too. A shift with the hole comes from the cost in total energy of taking an electron from one atom's O 1s, In 3d, Ga 2p or Zn 2p shell and out of the cell, while the valence electrons relax, without spin, and the atoms and the other core electrons are held. That cost less the 1s level's depth is set against its mean over eight O, or two atoms of that metal, drawn at random from the perfect cell, and the difference is added to the initial-state shift. A defect's cell is aligned with the perfect one on the levels of the half of the atoms that lie furthest from the defect. The atoms described are any hydroxyl's O, the nearest metal to any H on metal and, where electrons are trapped, the nearby metal or pair of metals whose spheres gain most s electrons in r²SCAN. Beside an H, those must also match the metals that hold the electrons in our DFT code. If that leaves no O or no metal, the most changed one is added, which is that within 4 Å whose 1s level the defect moves most, up or down. In, Ga and Zn count as bonded to O within 2.65, 2.35 and 2.5 Å, and to H within 2.45, 2.2 and 2.25, and H to O within 1.3.", "film's_making": "The film is modelled by 8 cubic, periodic and stoichiometric cells of 180 atoms, with no surface and no hydrogen of their own. A learned potential cooled each from a melt, at 10 K/ps from 1,900 to 700 K, at no pressure. r²SCAN relaxed the cells to zero pressure, though a cube keeps a shear stress of about 1 GPa, and aged them: it put a vacancy (neutral, and +2) or a proton at each O, or a hydride beside each metal atom, relaxed, undid that and relaxed again, and kept any form that was over 0.04 eV lower with no O–O or metal–metal bond. A wider search can still find lower ones. A sputtered or ALD film isn't made so, and its structure may differ.", "known_errors": "An initial-state shift can have the wrong sign beside a defect: in our first 450 or so defects, r²SCAN's hole added 0.4 to 1.0 eV at a hydroxyl, and took 0.3 to 1.0 eV from a metal with trapped electrons, 0.2 ± 0.1 from a hydride's metal and 0.1 ± 0.2 from an O beside a vacancy. Beside a charged defect that was alone, with no free carriers, the shifts would be roughly 0.2 eV higher for each positive charge and lower for each negative one, which can be 100% of them, and that isn't added. The few drawn atoms leave the zero of the shifts with a hole unsure by about 0.04 eV, or 8% of a shift of 0.5 eV. In five defects' cells, a cutoff of 600 eV or four k-points moved r²SCAN's shifts by at most 0.01 eV, or 2% of their mean size. Between gases, such shifts were within about 5% of those of PySCF with all electrons, though each metal had only two or three gases. No larger cell was tried, and no second code has repeated a film.", "lab_check": "Against hydroxyls' measured O 1s shifts in eight crystalline hydroxides and oxyhydroxides, r²SCAN's were 14% (0.16 eV) off on average, mostly too small, which passes our bar of 25%. LAK's and HSE06's were 12% off. In amorphous InGaZnO₄, ZnGa₂O₄ and ZnAl₂O₄, seven separations of O 1s from a metal's line, less the same in that metal's own oxide, were 92% (0.23 eV) off in r²SCAN, which misses that bar, though the sources themselves scatter by 0.1 to 0.3 eV. The shifts of metal–metal bonds in GaSe and InSe had the right sign and were 33% too small, but are too few for a test. No shift at a vacancy or a hydride was checked.", "series": "XPS shifts: single H atoms in oxygen vacancies in amorphous In–Ga oxide (In:Ga = 1:2)", "cell": {"name": "cell 1, site 165", "atoms_with_no_defect": "In24 Ga48 O108", "side_Å": 13.02, "film's_density_g/cm³": 5.82}, "charge": "+1", "hydrogen_is": "H on metal", "metals_about_the_vacant_site_in_the_perfect_film": "InGa2", "atoms_within_4_Å_of_the_defect_or_described_below,_by_their_numbers_in_this_cell,_xyz_in_Å": "the vacant site: 0.02 0.26 -0.23; H 179: 0.00 0.00 0.00; Ga 36: -1.11 -0.68 0.92; Ga 59: 0.14 2.25 0.13; In 17: -0.11 0.22 -2.55; O 84: 0.40 2.02 -1.71; O 97: 0.73 1.72 1.75; O 100: -2.36 -1.29 -0.34; O 147: -2.01 0.67 1.86; O 163: 1.27 -1.16 2.43; O 109: -1.72 2.71 -0.18; O 156: 1.85 -2.38 -0.10; O 129: -0.27 -1.88 -2.47; O 102: 3.12 0.12 -0.10; In 1: 2.46 0.45 1.93; O 120: -1.28 -2.02 2.15; O 141: 2.13 -0.11 -2.63; Ga 34: 2.86 -1.37 -1.43; O 142: -2.12 0.66 -2.95; Ga 30: 0.74 -3.36 -1.33; Ga 40: -3.03 1.97 0.98; O 76: 1.29 3.72 0.11; Ga 70: 2.02 -2.78 1.74; O 103: -1.10 -3.69 -0.69; In 19: -3.64 -0.08 -1.63", "about_this_form": ["A wider search in r²SCAN has since found a lower form at this site and charge."], "atoms": [{"line": "O 1s of atom 97", "is": "the most changed O within 4 Å", "neighbours_(and_how_many_O_each_metal_has)": "Ga at 1.81 Å (4 O), Ga at 1.91 Å (4 O), In at 2.14 Å (5 O)", "from_the_defect_Å": 2.56, "in_the_perfect_film": "Ga at 1.86 Å (4 O), Ga at 1.88 Å (5 O), In at 2.10 Å (5 O)", "moved_from_there_Å": 0.15, "initial-state_shift_in_r²SCAN_eV": 0.27, "of_which_the_change_from_the_perfect_film_eV": 0.48, "shift_with_the_hole_eV": {"r²SCAN": 0.33, "LAK": 0.34, "HSE06": 0.34}}, {"line": "Ga 2p of atom 36", "is": "the nearest metal to an H on metal", "neighbours": "O at 1.83, 1.87 and 1.88 Å; H at 1.59 Å; nearest metal In at 2.87 Å", "from_the_defect_Å": 1.59, "in_the_perfect_film": "O at 1.84, 1.84, 1.86 and 1.87 Å; nearest metal In at 2.88 Å", "moved_from_there_Å": 0.05, "initial-state_shift_in_r²SCAN_eV": 0.19, "of_which_the_change_from_the_perfect_film_eV": 0.33, "shift_with_the_hole_eV": {"r²SCAN": 0.01, "LAK": 0.01, "HSE06": -0.02}}], "other_atoms_within_4_Å": {"columns": "the atom (and its neighbours), its distance from the defect in Å, its initial-state shift in r²SCAN, and the change in that from the perfect film, in eV", "rows": ["Ga 59 (4 O, was 5 O) 2.03 0.62 0.51", "In 17 (5 O, was 6 O) 2.33 0.18 0.47", "O 84 (In2Ga, was In2Ga2) 2.33 0.34 0.33", "O 100 (In2Ga) 2.71 -0.41 0.19", "O 147 (Ga3) 2.82 0.48 0.10", "O 163 (InGa2) 2.98 0.15 0.03", "O 109 (Ga3) 3.00 1.05 0.42", "O 156 (Ga3) 3.02 0.33 0.06", "O 129 (InGa3) 3.11 0.24 0.22", "O 102 (InGa2) 3.11 0.26 0.06", "In 1 (5 O) 3.16 0.36 0.09", "O 120 (InGa2) 3.22 -0.46 0.07", "O 141 (InGa2) 3.22 -0.20 -0.01", "Ga 34 (5 O) 3.48 0.22 0.03", "O 142 (In2Ga) 3.49 -0.66 0.16", "Ga 30 (5 O) 3.69 0.10 0.10", "Ga 40 (4 O) 3.70 0.35 0.09", "O 76 (InGa3) 3.70 -0.10 0.04", "Ga 70 (5 O) 3.85 0.01 0.00", "O 103 (In2Ga2) 3.91 -0.25 0.15", "In 19 (6 O) 3.93 -0.46 0.04"]}, "initial-state_shifts_in_r²SCAN_of_the_cell's_107_O": {"mean_change_from_the_perfect_film_of_the_14_within_4_Å_eV": 0.16, "greatest_eV": {"here": 1.05, "at_the_same_sites_in_the_perfect_film": 0.63}, "number_over_+0.8_eV": {"here": 1, "at_the_same_sites_in_the_perfect_film": 0}}, "rough_addition_to_the_shifts_beside_the_defect_if_it_were_alone,_with_no_background_or_free_carriers,_as_a_point_charge_in_the_film's_calculated_static_permittivity_eV": 0.2, "mean_seconds_for_one_hole_on_16_vCPUs,_with_the_last_two_starting_from_r²SCAN's_orbitals": {"the start in PBEsol": 292, "r²SCAN": 494, "LAK": 632, "HSE06": 3116}, "run_times": ["r²SCAN ground state, with core levels and field gradients, in VASP, 2 runs (180 atoms): 441 to 533 s each on 16 vCPUs (AMD EPYC).", "single points with a core hole in r²SCAN, then LAK, then HSE06, in VASP, 2 runs (180 atoms): 4,154 to 4,916 s each on 16 vCPUs (AMD EPYC).", "LAK ground state, with core levels and field gradients, in VASP (180 atoms): 1,352 s on 16 vCPUs (AMD EPYC).", "HSE06 ground state, with core levels and field gradients, in VASP (180 atoms): 3,384 s on 16 vCPUs (AMD EPYC)."]}